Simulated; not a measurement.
{"formula": "Ca4NiPt", "space_group": "C2/c", "property": "relaxed structure and formation energy", "method": {"name": "r²SCAN", "program": "our DFT code", "known_error": "On magnetic metals in our tests, it missed measured formation enthalpies by 0.08 eV per atom and volumes by 2% on average. Its competing phases and elements may have used any of our builds. Put on one zero, their energies agreed within 0.13 meV per atom in nine of ten, but about one magnetic run in fifty ended in another state."}, "notes": ["A learned potential took the relaxation's first steps, and DFT finished it. No distortion of lower symmetry was looked for, except any that an order of spins or orbitals brings, so the crystal may be unstable against one.", "The values with spin–orbit coupling rest on a further run, with no atom moved and the spins started along c. All the others leave it out. In our tests on six compounds, our DFT code and VASP differed by 0.01 eV per atom on average in the coupling's effect on the formation energy.", "The hull is built from a list of measured and predicted phases of these elements, in the same method. Most of those were relaxed by a learned potential and then loosely by DFT, which in a few left the potential's cell as it was.", "In our tests the cohesive energies of 22 transition metals missed by 0.4 eV per atom on average, and a compound carries its elements' errors in proportion.", "The states at the Fermi level are averaged over about 0.1 eV.", "A label such as Ca1 counts that element's sites, in the structure's order.", "The formation energy is relative to fcc Ca, ferromagnetic fcc Ni and fcc Pt.", "Our list of phases has no other structure of this formula, so none was compared."], "caution": "Some of these results are doubtful; see the notes after them.", "values": {"formation_energy_eV_per_atom": -0.399, "energy_above_hull_meV_per_atom": 74, "cohesive_energy_eV_per_atom": 3.51, "band_gap_eV": 0.0, "states_at_fermi_level_per_eV_per_atom": 0.49, "unenhanced_sommerfeld_coefficient_mJ_per_K2_per_mol_of_atoms": 1.16, "density_g_per_cm3": 4.24, "volume_Å3_per_atom": 27.01, "magnetic_order": "ferromagnetic", "kind_of_order_is_decided_in_this_method": false, "net_moment_μB_per_formula_unit": 0.14, "formation_energy_with_spin_orbit_eV_per_atom": -0.382, "band_gap_with_spin_orbit_eV": 0.0, "states_at_fermi_level_with_spin_orbit_per_eV_per_atom": 0.48, "dimensions_of_bonding": 3, "is_polar": false, "nearest_neighbours_Å": {"Ca–Ni": 2.84, "Ca–Pt": 2.9}, "neighbours": {"Ca1": "2 Pt at 3.01 and 3.08 Å, 2 Ni at 3.05 and 3.08 Å and 8 Ca at 3.42 to 3.87 Å", "Ca2": "2 Ni at 2.84 and 2.93 Å, 2 Pt at 2.90 and 3.12 Å and 9 Ca at 3.42 to 3.86 Å", "Ni": "8 Ca at 2.84 to 3.08 Å and 2 Ni at 3.23 Å", "Pt": "8 Ca at 2.90 to 3.12 Å"}, "lowest_mixture_of_other_formulas": [{"formula": "Ca5Pt2", "space_group": "C2/c", "share_of_atoms": 0.583, "formation_energy_eV_per_atom": -0.738, "structure_is_from": "the Materials Project"}, {"formula": "Ca3Ni2", "space_group": "C2/m", "share_of_atoms": 0.417, "formation_energy_eV_per_atom": -0.102, "structure_is_from": "our own calculations"}], "energy_above_that_mixture_meV_per_atom": 74}, "structure": {"cell": {"a": 9.189, "b": 13.353, "c": 6.46, "beta": 125.14}, "sites": [["Ca", "8f", 0.1303, 0.1807, 0.0987], ["Ca", "8f", 0.198, 0.4434, 0.2616], ["Ni", "4e", 0, 0.0037, 0.25], ["Pt", "4e", 0, 0.635, 0.25]], "relaxed_in": "r²SCAN", "before_relaxation": {"source": "a calculated one from the Alexandria database", "space_group": "C2/c", "cell": {"a": 9.212, "b": 13.402, "c": 6.523, "beta": 125.08}, "sites": [["Ca", "8f", 0.129, 0.18, 0.0972], ["Ca", "8f", 0.1983, 0.4432, 0.2615], ["Ni", "4e", 0, 0.0044, 0.25], ["Pt", "4e", 0, 0.6353, 0.25]]}}, "notes_on_the_results": {"notes": ["Another state ties with parallel spins, which are shown by convention.", "The magnetic order is undecided, since the lowest states are too close to rank with confidence. DFT often gives a metal weak moments that the real one lacks, so this one's may not be real."]}, "run_times": {"relaxation_and_ground_state": ["The learned potential PET-OMat, first guess at the structure, which DFT may not use (12 atoms): 9 s on 4 vCPUs (Intel Xeon).", "Our DFT code, r²SCAN single point, 2 runs (12 atoms): 20 s (36 k-points, spin-polarised) and 21 s (120 k-points, light settings) on 4 vCPUs.", "Our DFT code, r²SCAN single point, 13 runs (spin-polarised): from 15 s (12 atoms, 128 k-points, light settings) to 79 s (24 atoms, 64 k-points, light settings) on 16 vCPUs (AMD EPYC), summing to 9.1 min.", "Our DFT code, r²SCAN relaxation (12 atoms, 120 k-points, spin-polarised, 5 steps): 27 s on 16 vCPUs (Intel Xeon).", "Our DFT code, r²SCAN single point with band energies (12 atoms, 288 k-points, bands at 186 k-points, spin-polarised): 44 s on 16 vCPUs (AMD EPYC).", "Our DFT code, r²SCAN single point with density of states (12 atoms, 60 k-points, 480-point k-mesh for the density of states, spin-polarised): 29 s on 16 vCPUs (AMD EPYC).", "Our DFT code, r²SCAN+SOC single point with density of states (12 atoms, 60 k-points, 480-point k-mesh for the density of states): 81 s on 16 vCPUs (AMD EPYC).", "Together these used 3.3 vCPU-hours."]}}